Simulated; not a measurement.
{"formula": "Sr2YCu2CoO7", "space_group": "Fmmm", "property": "band gap", "method": {"name": "HSE06, without phonons or spin–orbit coupling", "program": "dft", "known_error": "In our tests on 44 magnetic insulators of 3d metals, HSE06 missed the measured gap, mostly an edge of absorption, by 0.7 eV on average, and was usually too wide."}, "notes": ["The least direct gap is taken within one spin.", "HSE06 can hold up moments and open a false gap in a compound that is really a metal, as many with one d electron or a mixed valence are.", "Excitations within a partly filled d shell can absorb light far below this gap.", "Coordinates of k are in the reciprocal axes of the conventional cell.", "The remaining notes are on the crystal's structure and ground state.", "r²SCAN binds monovalent Cu in oxides too weakly against divalent Cu and the metal, by about 0.1 eV for each Cu atom in our test against measurement. So it makes Cu₂O unstable against CuO and Cu, though the real one is stable.", "r²SCAN+U can choose the wrong magnetic order, or give one to a crystal that really has none."], "values": {"band_gap_eV": 2.81, "gap_type": "indirect", "valence_top_at": "zone-boundary point k = (0.5, 0.5, 0.5)", "conduction_bottom_at": "zone-boundary point k = (0, 1, 0)", "least_direct_gap_eV": 2.94, "least_direct_gap_at": "zone-boundary point k = (0, 1, 0)", "sizes_of_the_largest_moments_within_atomic_spheres_μB": {"Co": 2.84, "Cu": 0.68, "O": 0.31}}, "structure": {"cell": {"a": 7.628, "b": 7.671, "c": 22.924}, "sites": [["Sr", "16m", 0, 0.2399, 0.0992], ["Y", "8c", 0, 0.25, 0.25], ["Cu", "16n", 0.2494, 0, 0.3212], ["Co", "8g", 0.3104, 0, 0], ["O", "8h", 0, 0.3276, 0], ["O", "8i", 0, 0, 0.1883], ["O", "8i", 0, 0, 0.314], ["O", "16j", 0.25, 0.25, 0.1867], ["O", "16n", 0.2329, 0, 0.075]], "relaxed_in": "r²SCAN+U (U = 2.3 eV on Co)", "starting_structure": "a calculated one from the Alexandria database"}, "ground_state": {"method": "r²SCAN+U", "program": "dft", "energy_above_hull_meV_per_atom": 13, "band_gap_eV": 0.47, "magnetic_order": "ferrimagnetic"}, "notes_on_the_results": {"notes": ["Both edges belong to the minority spin."]}, "run_times": {"this_property": ["HSE06 single point with band energies (26 atoms, 25 k-points, bands at 4 k-points, spin-polarised): 93 s on 16 vCPUs (AMD EPYC)."]}}